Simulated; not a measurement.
{"formula": "Tl3TiF6", "space_group": "Immm", "property": "surface energy and band edges", "of": {"face": "(0 1 1)", "terminations": ["TlF, with 2 F at 0.17 Å beneath it as cut", "Tl, with TlF at 1.61 Å beneath it as cut"]}, "method": {"name": "r²SCAN+U (U = 1.4 eV on Ti) on a slab", "program": "dft"}, "notes": ["The cut breaks 8.6 Tl–F (2.66 to 2.69 Å) bonds per nm², for the two new faces together.", "The slab's two sides differ, so its energy and stress are their means, and any pair of numbers is in the order of the terminations.", "With a U, the d or f electrons at a face may have several states, and no other was sought.", "The slab is bare and stoichiometric. A learned potential (PET-OMat) chose its cut.", "The values leave out spin–orbit coupling.", "The remaining notes are on the crystal's structure and ground state.", "In our tests on five chlorides and bromides, the gap in r²SCAN with a U was up to 1.5 eV too narrow. We have tested no fluoride, whose gap may be several eV too narrow.", "With spin–orbit coupling a gap in r²SCAN+U is usually too narrow, so it needn't be nearer the real one than the gap without.", "r²SCAN+U can choose the wrong magnetic order, or give one to a crystal that really has none.", "A U can give moments to a compound with one d electron that really has none, as it does the metal SrVO₃, and VO₂, whose ions really pair.", "With a U, an order of the d orbitals can distort a crystal far more than it really does."], "caution": "Some of these results are doubtful; see the notes after them.", "structure": {"cell": {"a": 5.97, "b": 7.056, "c": 9.308}, "sites": [["Tl", "2a", 0, 0, 0], ["Tl", "4j", 0.5, 0, 0.2869], ["Ti", "2c", 0.5, 0.5, 0], ["F", "4i", 0, 0, 0.2856], ["F", "8n", 0.2518, 0.3158, 0]], "relaxed_in": "r²SCAN+U (U = 1.4 eV on Ti)", "starting_structure": "a calculated one from the Materials Project", "slab": {"atoms": 30, "thickness_A": 16.9, "surface_cell": {"a": 5.97, "b": 6.56, "gamma": 62.9}}}, "values": {"mean_surface_energy_J_per_m2": null, "ionisation_energy_eV": null, "electron_affinity_eV": null}, "ground_state": {"method": "r²SCAN+U", "program": "dft", "energy_above_hull_meV_per_atom": 51, "magnetic_order": "ferromagnetic", "kind_of_order_is_decided_in_this_method": false}, "notes_on_the_results": {"notes": ["Those differ slightly, which adds to the error of any difference between the runs, and can by itself fail a check.", "As cut, the slab has an electric field inside, from a polar cut or from charge that passes between its sides, and it wasn't relaxed. Another termination of this face needn't have one. Such a field tilts a slab's levels, and makes its energy depend on its thickness. So its figures are unreliable, and none is given as a value.", "The remaining notes are on the crystal's structure and ground state.", "The crystal's relaxation began in space group Fm-3m with 10 atoms in the primitive cell, and didn't keep that symmetry.", "Another structure of this formula, one from the Materials Project in space group Immm too but with its atoms arranged differently, lies 6 meV per atom below the crystal.", "The magnetic order is undecided, since the lowest states are too close to rank with confidence."], "on_the_method": {"known_error": "None applies, since it gives no value."}}, "run_times": {"this_property": ["The learned potential PET-OMat, first guess at the structure, which DFT may not use (10 atoms): 8 s on 4 vCPUs (AMD EPYC).", "The learned potential PET-OMat, screening and relaxations of candidate slabs, 3 runs (at most 96 atoms): from 3.4 min (1 face) to 13 min (12 faces) on 16 vCPUs (AMD EPYC), summing to 20 min.", "r²SCAN+U single point, 13 runs (spin-polarised): from 11 s (20 atoms, 40 k-points) to 11 min (60 atoms, 40 k-points, cell with vacuum) on 16 vCPUs, summing to 33 min.", "r²SCAN+U single point, 2 runs (spin-polarised): 37 s (10 atoms, 80 k-points) and 40 s (20 atoms, 30 k-points) on 4 vCPUs (Intel Xeon).", "r²SCAN+U relaxation in a fixed cell, 10 runs (spin-polarised): from 62 s (20 atoms, 30 k-points, 11 steps) to 42 min (60 atoms, 18 k-points, cell with vacuum, 16 steps) on 16 vCPUs, summing to 92 min.", "r²SCAN+U relaxation in a fixed cell, with its SCF unconverged (60 atoms, 6 k-points, spin-polarised, cell with vacuum): 9.7 min on 16 vCPUs (AMD EPYC).", "r²SCAN+U relaxation in a fixed cell (60 atoms, 6 k-points, spin-polarised, cell with vacuum, 24 steps): 2.0 h on 32 vCPUs (AMD EPYC).", "r²SCAN+U single point (30 atoms, 16 k-points, spin-polarised, cell with vacuum): 10 min on 16 vCPUs (AMD EPYC).", "r²SCAN+U single point with band energies (60 atoms, 8 k-points, bands at 17 k-points, spin-polarised, cell with vacuum): 2.0 min on 16 vCPUs (AMD EPYC).", "r²SCAN+U single point with band energies (10 atoms, 45 k-points, bands at 1 k-point, spin-polarised): 17 s on 4 vCPUs (Intel Xeon).", "HSE06 single point with band energies (10 atoms, 45 k-points, bands at 5 k-points, spin-polarised): 13 s on 16 vCPUs (AMD EPYC).", "Together these used 109 vCPU-hours.", "These runs were for 5 cuts of its faces together."]}}